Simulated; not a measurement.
{"formula": "Cd2Sn2SbAs3", "space_group": "C2", "property": "vacancy", "of": {"defect": "Sb vacancy", "charge": 0}, "method": {"name": "r²SCAN+rVV10 supercell, relaxed in a fixed cell", "program": "dft", "known_error": "In 25 pure metals the vacancy's energy was 0.3 eV from the measured one on average and up to 1.1 eV off; no alloy or metallic compound was checked, and of magnetic compounds only two oxides, whose O vacancies were 0.3 and 0.9 eV too high."}, "notes": ["It is in a supercell of 48 atoms that repeats every 11.6 Å.", "Its cell was run without spin, so no moment was looked for.", "In the compound the chemical potential of Sb is at most its element's, and wherever it is lower, the vacancy costs less by as much.", "The values leave out spin–orbit coupling."], "caution": "The crystal's structure or ground state is in some doubt; see the notes after the results.", "values": {"formation_energy_with_its_atom_put_in_its_element_eV": 1.59, "the_same_with_no_atom_moved_eV": 2.33, "element_as": "rhombohedral Sb (space group R-3m)", "change_of_net_moment_muB": null}, "structure": {"cell": {"a": 13.642, "b": 6.202, "c": 6.239, "beta": 116.67}, "sites": [["Cd", "4c", 0.1316, 0, 0.8689], ["Sn", "4c", 0.1278, 0.4765, 0.3875], ["Sb", "2a", 0, 0.7406, 0], ["As", "2b", 0, 0.2362, 0.5], ["As", "4c", 0.2498, 0.7349, 0.7432]], "relaxed_in": "r²SCAN+rVV10", "starting_structure": "a calculated one from the Open Quantum Materials Database"}, "ground_state": {"method": "r²SCAN+rVV10", "program": "dft", "energy_above_hull_meV_per_atom": 11, "magnetic_order": "none"}, "notes_on_the_results": {"notes": ["Relaxing moves the nearest atoms: 2 Sn by 0.49 Å inwards; 2 Cd by 0.20 Å outwards.", "A learned potential (PET-OMat) gave DFT its first guess, and found no other low minimum by pushing the atoms around this vacancy. From the undistorted crystal, DFT reached the same energy.", "The remaining notes are on the crystal's structure and ground state.", "The ground state's bands, in r²SCAN+rVV10, touch or overlap only slightly, and that functional can close a real gap."]}, "run_times": {"this_property": ["The learned potential PET-OMat, relaxations of a supercell with a vacancy (47 atoms, 1 defect position): 23 s on 16 vCPUs (AMD EPYC).", "r²SCAN+rVV10 relaxation in a fixed cell, 3 runs (18 k-points): from 66 s (47 atoms, 5 steps) to 90 s (47 atoms, 8 steps) on 16 vCPUs (AMD EPYC), summing to 4.0 min.", "r²SCAN+rVV10 single point, 3 runs: from 22 s (8 atoms, 750 k-points) to 3.2 min (47 atoms, 5×5×5 k-mesh) on 16 vCPUs (AMD EPYC), summing to 4.3 min.", "r²SCAN+rVV10 single point (8 atoms, 108 k-points): 25 s on 4 vCPUs (AMD EPYC).", "Together these used 2.3 vCPU-hours.", "Its runs, timed or not, include those on the perfect crystal, but not any shared ones behind its element's energy."]}}